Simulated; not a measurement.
{"material": "amorphous Si₆₄C₂₉N₇ at 2.428 g/cm³", "family": "covalent amorphous films", "design": {"base": "Si", "second": "N", "second_percent": 7, "third": "C", "third_percent": 29, "fourth": null, "fourth_percent": 0, "packing": 96}, "nominal_atomic_percent": {"C": 29.0, "N": 7.0, "Si": 64.0}, "method": "One cell of this glass, which learned potentials quenched from the melt and DFT then relaxed. One cell's values scatter about the glass's. Springs hindered gas molecules from forming while it was hot, and where there is Si they also hinder any O from bonding to C or H. The density is an input. So fast a quench leaves far more dangling bonds than a real film has, and the composition may really crystallise or unmix. VASP then calculated the cells in r²SCAN+rVV10 at one k-point, without spin. A cell counts as relaxed if no force is over 0.15 eV/Å. A learned potential proposes how the ions follow a strain or a field, and directions in which it slides are pinned. That can leave one cell's modulus a fifth too high. The moduli are Voigt's averages, an upper bound. Neighbours are counted within 0.4 Å of the sum of their covalent radii but not across four-membered rings, and their means are over the atoms other than hydrogen. The mean bond length averages each kind of bond's median, and leaves out bonds to hydrogen. The formation energy is from the elements' crystals and molecules, whose runs had their own cutoff and k-meshes, with no correction. The electrons' responses are plain r²SCAN's. The spectrum is of independent electrons on a finer mesh, with the empty bands raised by HSE06's shift. The index is at 633 nm, from ε∞ in a finite field, with that spectrum's dispersion. A defect's absorption can pull a cell's index below √ε∞.", "check_against_measurements": {"summary": "Against measurements on deposited films, at their measured densities, this method's mean error, and its root-mean-square error in a change, were: Young's modulus 15% high and 31% (9 cases, and 4 with no value); index 31% high and 76% (10 cases, and 7 with no value); dielectric constant κ 4% low and 23% (13 cases, and 1 with no value). Over amorphous materials of all sorts, they were 1% high and 2% for 50 bond lengths, and 1% high and 13% for 53 coordination numbers. The index did no better than predicting no change. No formation energy or thermal conductivity was compared.", "properties": {"Young's modulus": {"bar": "missed, with an error in a change of 31%, against a bar of 22% and 143% for predicting no change", "least_change_taken_as_resolved": "37%"}, "dielectric constant κ": {"bar": "missed, with an error in a change of 23%, against a bar of 15% and 40% for predicting no change", "least_change_taken_as_resolved": "27%"}, "mean bond length": {"bar": "missed, with an error in a change of 2.7% among films, against a bar of 2% and 22% for predicting no change", "least_change_taken_as_resolved": "4%"}, "mean coordination number": {"bar": "missed, with an error in a change of 13% (15% among films), against a bar of 10% and 69% for predicting no change", "least_change_taken_as_resolved": "17%"}}, "failed": {"refractive index": "an error in a change of 76%, against a bar of 3.5% and 18% for predicting no change"}}, "atoms_in_the_cell": {"C": 29, "N": 8, "Si": 65}, "density_g_per_cm3": 2.428, "youngs_modulus_gpa": 157.936, "mean_coordination": 3.784, "mean_bond_length_angstrom": 2.052, "formation_energy_ev_per_atom": 0.11, "pressure_gpa": -8.481, "static_dielectric_constant": 20.139, "refractive_index": 3.504, "bulk_modulus_gpa": 76.976, "shear_modulus_gpa": 68.191, "electronic_dielectric_constant": 13.736, "hse06_gap_between_levels_at_gamma_ev": 0.693, "failures": [], "structure_from_the_learned_potential": {"cubic_cell_side_angstrom": 11.606, "positions_angstrom": {"C": [[3.053, 6.878, 5.517], [1.926, 11.483, 8.689], [1.047, 0.502, 5.761], [0.916, 9.096, 5.032], [2.516, 11.113, 3.238], [1.799, 8.302, 7.82], [4.329, 1.416, 1.672], [1.779, 2.794, 0.633], [6.006, 3.461, 5.564], [5.062, 0.745, 4.508], [6.733, 9.967, 5.021], [9.829, 10.556, 5.017], [4.494, 10.026, 1.094], [4.344, 7.081, 0.775], [1.68, 8.697, 1.823], [4.014, 1.74, 10.213], [10.878, 10.153, 7.827], [7.097, 5.697, 0.464], [6.815, 2.24, 11.426], [3.764, 1.656, 7.116], [6.82, 3.072, 2.422], [5.47, 5.741, 3.417], [1.213, 8.931, 10.341], [6.887, 8.416, 2.168], [3.591, 10.203, 6.144], [8.099, 1.518, 4.601], [9.205, 0.079, 10.167], [7.102, 11.535, 2.173], [2.102, 11.411, 0.164]], "N": [[2.643, 6.034, 2.658], [11.02, 1.468, 8.115], [4.535, 4.113, 0.707], [4.299, 8.359, 3.415], [3.752, 4.312, 8.884], [8.544, 0.403, 7.301], [6.592, 10.267, 11.123], [1.668, 2.94, 8.729]], "Si": [[1.363, 5.886, 5.774], [6.388, 3.938, 0.766], [6.041, 8.595, 3.874], [3.178, 11.584, 10.155], [8.534, 9.267, 5.575], [5.873, 2.06, 9.792], [2.396, 7.844, 9.55], [11.493, 10.428, 5.911], [6.515, 6.532, 4.854], [11.502, 3.962, 5.29], [1.437, 4.57, 0.017], [8.982, 6.485, 0.504], [5.602, 3.837, 3.692], [4.599, 7.566, 10.556], [2.014, 4.602, 9.262], [3.809, 6.67, 3.827], [3.367, 11.43, 1.548], [6.013, 6.727, 1.67], [3.38, 2.603, 8.622], [4.83, 9.931, 10.819], [5.516, 4.419, 8.953], [11.134, 5.464, 1.257], [8.753, 1.907, 11.171], [4.655, 6.935, 6.572], [7.641, 10.721, 9.844], [1.064, 9.775, 0.288], [6.224, 1.474, 1.496], [0.049, 7.433, 4.56], [9.905, 0.149, 8.403], [9.481, 5.064, 5.926], [0.927, 9.777, 8.723], [3.658, 2.567, 0.367], [10.078, 6.452, 7.953], [3.642, 8.54, 1.766], [8.78, 8.102, 2.351], [5.512, 9.886, 6.639], [0.885, 6.5, 7.972], [6.786, 0.112, 4.089], [2.636, 0.216, 6.956], [0.834, 1.195, 11.519], [10.407, 11.346, 0.035], [1.079, 6.943, 2.426], [4.055, 2.038, 3.465], [11.309, 1.733, 6.357], [6.822, 0.372, 7.838], [9.486, 8.79, 7.792], [6.57, 6.199, 10.222], [3.821, 10.952, 4.516], [2.426, 8.628, 6.096], [8.736, 7.174, 9.75], [8.6, 2.455, 2.969], [10.196, 10.259, 3.148], [0.822, 1.489, 9.109], [1.122, 9.806, 3.267], [9.159, 7.146, 4.542], [5.264, 1.721, 6.166], [7.842, 3.225, 5.418], [3.38, 5.494, 1.066], [6.38, 10.039, 1.29], [10.741, 3.723, 2.95], [9.284, 0.651, 5.695], [1.799, 1.11, 3.983], [5.955, 4.988, 6.674], [9.015, 0.318, 1.886], [0.731, 2.233, 2.145]]}}, "structure_relaxed_by_dft": {"cubic_cell_side_angstrom": 11.606, "positions_angstrom": {"C": [[3.084, 6.872, 5.507], [1.925, 11.471, 8.698], [1.044, 0.492, 5.75], [0.921, 9.092, 5.029], [2.512, 11.097, 3.23], [1.812, 8.287, 7.809], [4.302, 1.41, 1.672], [1.768, 2.782, 0.633], [5.965, 3.456, 5.562], [5.03, 0.742, 4.496], [6.726, 9.943, 5.024], [9.835, 10.557, 5.014], [4.506, 10.022, 1.088], [4.34, 7.072, 0.758], [1.692, 8.701, 1.811], [4.005, 1.723, 10.227], [10.88, 10.162, 7.836], [7.099, 5.685, 0.47], [6.831, 2.225, 11.442], [3.758, 1.655, 7.115], [6.735, 3.077, 2.417], [5.428, 5.738, 3.395], [1.227, 8.901, 10.322], [6.891, 8.41, 2.161], [3.585, 10.188, 6.141], [8.045, 1.495, 4.625], [9.229, 0.108, 10.178], [7.078, 11.538, 2.191], [2.105, 11.395, 0.157]], "N": [[2.635, 6.051, 2.638], [11.034, 1.471, 8.095], [4.519, 4.103, 0.685], [4.319, 8.362, 3.406], [3.77, 4.302, 8.893], [8.558, 0.402, 7.29], [6.592, 10.284, 11.119], [1.678, 2.939, 8.769]], "Si": [[1.387, 5.88, 5.763], [6.373, 3.924, 0.765], [6.067, 8.573, 3.865], [3.197, 11.568, 10.156], [8.539, 9.267, 5.587], [5.88, 2.016, 9.795], [2.465, 7.891, 9.523], [11.499, 10.425, 5.912], [6.484, 6.505, 4.844], [11.484, 4.001, 5.282], [1.419, 4.564, 0.001], [8.987, 6.493, 0.532], [5.537, 3.847, 3.704], [4.628, 7.558, 10.55], [2.041, 4.609, 9.274], [3.803, 6.673, 3.817], [3.368, 11.419, 1.539], [5.999, 6.715, 1.678], [3.395, 2.579, 8.621], [4.842, 9.922, 10.822], [5.534, 4.384, 8.968], [11.148, 5.476, 1.245], [8.788, 1.926, 11.266], [4.719, 6.99, 6.558], [7.667, 10.75, 9.849], [1.127, 9.75, 0.271], [6.195, 1.47, 1.502], [0.075, 7.424, 4.55], [9.91, 0.159, 8.4], [9.436, 5.122, 5.966], [0.922, 9.773, 8.711], [3.651, 2.55, 0.353], [10.115, 6.49, 7.94], [3.656, 8.539, 1.759], [8.785, 8.104, 2.375], [5.494, 9.812, 6.646], [0.913, 6.512, 7.949], [6.764, 0.113, 4.105], [2.64, 0.218, 6.96], [0.828, 1.172, 11.527], [10.354, 11.276, 0.054], [1.077, 6.954, 2.419], [4.029, 2.037, 3.457], [11.319, 1.745, 6.337], [6.836, 0.321, 7.805], [9.465, 8.805, 7.833], [6.58, 6.178, 10.224], [3.811, 10.951, 4.52], [2.432, 8.622, 6.073], [8.761, 7.162, 9.76], [8.489, 2.657, 3.105], [10.195, 10.299, 3.138], [0.826, 1.479, 9.103], [1.136, 9.803, 3.269], [9.24, 7.16, 4.574], [5.295, 1.685, 6.191], [7.83, 3.335, 5.29], [3.382, 5.48, 1.06], [6.394, 10.043, 1.293], [10.719, 3.735, 2.922], [9.269, 0.66, 5.682], [1.779, 1.085, 3.982], [5.967, 4.974, 6.701], [8.97, 0.389, 1.896], [0.728, 2.241, 2.143]]}}, "run_times": ["melt and quenches on learned NEPs in LAMMPS, and an anneal on PET-MAD-S 1.6, 6 runs (98 to 102 atoms): 3,094 to 6,412 s each on 4 vCPUs (AMD EPYC, Intel Xeon).", "r²SCAN+rVV10 relaxation in VASP, 6 runs (98 to 102 atoms): 546 to 1,542 s each on 16 vCPUs (AMD EPYC, Intel Xeon).", "r²SCAN response to a field in VASP, 3 runs (98 to 102 atoms): 1,518 to 3,405 s each on 16 vCPUs (AMD EPYC).", "r²SCAN+rVV10 force constants in VASP, 3 runs (98 to 102 atoms): 389 to 747 s each on 16 vCPUs (Intel Xeon).", "r²SCAN+rVV10 elastic constants in VASP, 6 runs (98 to 102 atoms): 754 to 1,450 s each on 16 vCPUs (AMD EPYC, Intel Xeon).", "HSE06 levels in VASP, 4 runs (98 to 102 atoms): 106 to 171 s each on 16 vCPUs (AMD EPYC).", "r²SCAN optical spectrum in VASP, 4 runs (98 to 102 atoms): 412 to 1,102 s each on 16 vCPUs (AMD EPYC).", "r²SCAN response to a field in VASP, with no result: 82 s on 16 vCPUs (AMD EPYC)."]}